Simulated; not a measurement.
{"formula": "Be2SeS", "space_group": "I-42d", "property": "lattice thermal conductivity", "of": {"temperature_K": 300}, "method": {"name": "the phonons' Boltzmann equation with three-phonon, four-phonon and isotope scattering, and wave-like tunnelling between branches, on forces from r²SCAN", "program": "The DFT code, phono3py 4.13 and FourPhonon 1.3, with our own scripts for the force constants", "known_error": "In our test of r²SCAN near 300 K on 44 crystals that are bonded in three dimensions, it lay typically 13% above single crystals' measured values and 50% above polycrystals', and one in ten was off by a factor of 2."}, "notes": ["Se and S are ordered here on sites with like surroundings, over which a real sample may mix them at random. The conductivity is the ordered model's. Scattering by disorder is left out, so the disordered alloy's may be several times lower, above all where it mixes unlike masses.", "The conductivity is a mean over directions, for the perfect lattice as it is at 0 K, whether or not that survives to this temperature.", "The force constants were fitted to the forces in 140 randomly displaced supercells, with Born charges found by perturbation theory with r²SCAN.", "The strongest bonds set the cubic forces' share, which says little of a loosely held atom.", "The carriers' medians are weighted by the heat that each mode carries, and that of the free path needn't be the product of the other two. These medians follow whichever modes still carry the heat, so more scattering can raise them.", "Branches are counted from the lowest at each wavevector.", "The phonons' mesh has 1,210 wavevectors, and a listed mode's share of the heat is that of all its equivalent wavevectors together. The modes nearest Γ also stand for the longer waves that the mesh misses, so their shares, and those of the lowest frequencies, depend on the mesh.", "The grains' walls are taken to scatter every phonon. The values by axis within one grain have the bulk crystal's tunnelling.", "Wavevectors q are in the reciprocal axes of the conventional cell.", "The remaining notes are on the crystal's structure and ground state.", "The gap in r²SCAN is typically 20 to 30% too narrow, by our tests."], "values": {"conductivity_W_per_m_K": 55, "conductivity_by_axis_W_per_m_K": {"a": 52, "b": 52, "c": 61}, "isotopically_pure_conductivity_W_per_m_K": 67, "conductivity_in_100_nm_grains_W_per_m_K": 17, "conductivity_by_axis_within_one_100_nm_grain_W_per_m_K": {"a": 17, "b": 17, "c": 18}, "frequency_below_which_heat_is_carried_in_100_nm_grains_cm-1": {"50%": 115, "90%": 239}, "percent_of_heat_by_the_lowest_three_branches_in_100_nm_grains": 67, "lattice_thermal_diffusivity_mm2_per_s": 28, "isochoric_heat_capacity_MJ_per_m3_K": 2.0, "heat_carriers": {"median_free_path_nm": 310, "median_speed_km_per_s": 3.8, "median_lifetime_ps": 82, "percent_of_heat_capacity_that_carries_half_the_heat": 0.94}, "frequency_below_which_heat_is_carried_cm-1": {"50%": 68, "90%": 154}, "percent_of_heat_by_frequency_cm-1": {"0 to 50": 30, "50 to 75": 20, "75 to 100": 17, "100 to 125": 16, "125 to 150": 6, "150 to 175": 4, "175 to 200": 1, "200 to 225": 2, "over 225": 5}, "percent_of_heat_by_branch": {"1": 39, "2": 26, "3": 23, "4": 2, "5": 2, "6": 2, "7 to 24": 6}, "modes_that_carry_the_most_heat": [{"branch": 3, "at": "q = (1/11, 0, 0)", "equivalent_wavevectors": 4, "frequency_cm-1": 40, "speed_km_per_s": 6.5, "lifetime_ps": 360, "percent_of_heat": 5.2}, {"branch": 1, "at": "q = (1/11, 0, 1/5)", "equivalent_wavevectors": 8, "frequency_cm-1": 33, "speed_km_per_s": 3.6, "lifetime_ps": 560, "percent_of_heat": 4.6}, {"branch": 3, "at": "q = (0, 0, 1/5)", "equivalent_wavevectors": 2, "frequency_cm-1": 44, "speed_km_per_s": 6.5, "lifetime_ps": 360, "percent_of_heat": 2.9}, {"branch": 2, "at": "q = (1/11, 1/11, 1/5)", "equivalent_wavevectors": 8, "frequency_cm-1": 43, "speed_km_per_s": 3.9, "lifetime_ps": 350, "percent_of_heat": 2.9}, {"branch": 3, "at": "q = (1/11, 0, 1/5)", "equivalent_wavevectors": 8, "frequency_cm-1": 64, "speed_km_per_s": 6.8, "lifetime_ps": 93, "percent_of_heat": 2.7}, {"branch": 2, "at": "q = (1/11, 0, 1/5)", "equivalent_wavevectors": 8, "frequency_cm-1": 44, "speed_km_per_s": 4.8, "lifetime_ps": 170, "percent_of_heat": 2.5}, {"branch": 1, "at": "q = (1/11, 1/11, 1/5)", "equivalent_wavevectors": 8, "frequency_cm-1": 42, "speed_km_per_s": 3.7, "lifetime_ps": 300, "percent_of_heat": 2.3}, {"branch": 1, "at": "q = (1/11, 1/11, 0)", "equivalent_wavevectors": 4, "frequency_cm-1": 31, "speed_km_per_s": 3.5, "lifetime_ps": 590, "percent_of_heat": 2.2}], "heat_capacity_weighted_anharmonic_linewidth_percent_of_frequency": 0.3, "cubic_forces_at_classical_thermal_displacements_percent_of_harmonic": 15, "four_phonon_percent_of_heat_carrying_phonons_scattering": 3, "tunnelling_percent_of_conductivity": 0}, "structure": {"cell": {"a": 5.015, "c": 10.022}, "sites": [["Be", "8d", 0.268, 0.25, 0.125], ["Se", "4a", 0, 0, 0], ["S", "4b", 0, 0, 0.5]], "relaxed_in": "r²SCAN", "starting_structure": "a calculated one from the Alexandria database"}, "ground_state": {"method": "r²SCAN", "program": "dft", "energy_above_hull_meV_per_atom": 10, "magnetic_order": "none"}, "notes_on_the_results": {"notes": ["The conductivity would be 4% higher without four-phonon scattering, and unchanged in the relaxation-time approximation.", "Our own correction for the longest sound waves, which phono3py's mesh samples poorly, gives 13% of the conductivity.", "By the fitted force constants, the lowest optical mode at Γ is 167 cm⁻¹, moving the atoms mostly perpendicular to c, with 88% of its kinetic energy on Se; and the lowest mode of the waves that double the cell, at q = (1/2, 0, 1/2), is 117 cm⁻¹, with 88% of its kinetic energy on Se.", "A separate calculation of its harmonic spectrum, by frozen waves, found no imaginary mode at its own wavevectors."]}, "run_times": {"this_property": ["Drawing of randomly displaced supercells: 2 s on 4 vCPUs (AMD EPYC).", "r²SCAN single point, 62 runs: from 5 s (32 atoms, 18 k-points) to 15 s (40 atoms, 12 k-points) on 16 vCPUs, summing to 9.1 min.", "r²SCAN single point, 82 runs: from 10 s (24 atoms, 18 k-points) to 21 s (24 atoms, 24 k-points) on 4 vCPUs (AMD EPYC), summing to 19 min.", "r²SCAN DFPT permittivity and Born charges with their ground state (8 atoms, 75 k-points, further k-points of its own for the field's response): 14 s on 4 vCPUs (AMD EPYC).", "phono3py and FourPhonon, phonon Boltzmann transport with three-phonon scattering and randomly sampled four-phonon processes, after a fit of force constants to given forces (8 atoms, 1,210 three-phonon q-points): 2.5 min on 16 vCPUs (Intel Xeon).", "Together these used 4.4 vCPU-hours."]}}